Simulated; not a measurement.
{"series": "Interstitial O, in a stack of monoclinic HfO₂(010) between Pt(111) electrodes, by its depth", "what_changes": "its depth", "about": "These values are gathered from the members' own records, and the series may have further members that aren't given here. A pair of members is compared in the methods that have both. The methods disagree on it if two put it in opposite orders, each by more than any stated margin, and it's otherwise too close to tell if one is within that margin. Signs are counted likewise. A percentage is null where the mean size is within the margin. Agreement between methods doesn't show that they're right.", "quantities": [{"quantity": "the formation energy at the electrode's Fermi level, with atoms from their elements, in eV", "methods_and_checks": ["Plane-wave PAW DFT, with waves that fade out about a cutoff of 510 eV and end at 561, a shifted 2×2×1 k-mesh and 0.2 eV of Gaussian smearing, extrapolated to none. The meta-GGA r²SCAN relaxed all the atoms, and so did the screened hybrid HSE06 for a defect that was put over 3.5 Å into the oxide. The other values, with the meta-GGA LAK's and the GGA PBEsol's, are single points on r²SCAN's structures. Each functional's last run had a search for lower electronic states, and a free spin unless a note says otherwise. A hybrid gives the oxide the widest gap of these, and is the least suited to the metal. Against 10 measured barriers for electrons, in stacks with stoichiometric interfaces, HSE06 was 1.34 eV off on average (42% of their size), mostly too low. That failed our check, as it did no better between like cases than predicting no change. Against 8 measured barriers for electrons, in stacks with oxidised interfaces, HSE06 was 0.80 eV off on average (25% of their size), mostly too low. That failed our check, as it did no better between like cases than predicting no change. A defect's shift of the barrier had the measured sign in 9 of 9 cases in HSE06, as a median over sites, though 7 of those medians were under 0.1 eV. No formation energy or size of a shift was checked. The cell is neutral, so any charge on the defect comes from the electrodes, whose Fermi level sets it. Every value is for this cell's 9.4 × 10¹³ defects per cm², with no correction to a lone defect. Inside the oxide that density favours smaller charges, lowers a positive defect's levels and raises a negative one's. No value has vibrations or temperature."], "members": [{"member": "2.9 Å inside the electrode from interface 1", "note": "The defect's forces on r²SCAN's structure reach 0.6 eV/Å in HSE06, so a relaxation of its own would lower that energy. With a free spin HSE06 makes a false magnet of this electrode (0.34 μB on its average atom), so its values here have no spin. With a free spin LAK makes a false magnet of this electrode (0.29 μB on its average atom), so its values here have no spin.", "HSE06": 1.16, "LAK": 1.26, "r²SCAN": 1.09, "PBEsol": 1.09}, {"member": "1.9 Å from the electrode's outer plane at interface 1", "note": "With a free spin HSE06 makes a false magnet of this electrode (0.34 μB on its average atom), so its values here have no spin. With a free spin LAK makes a false magnet of this electrode (0.29 μB on its average atom), so its values here have no spin.", "HSE06": -2.2, "LAK": -2.29, "r²SCAN": -2.53, "PBEsol": -2.52}, {"member": "9.6 Å from the electrode's outer plane at interface 2, in the monoclinic HfO₂", "note": "Its charge state is −2 in HSE06, LAK and r²SCAN. By a continuum model that is good to about a factor of two, with a charge of −2 its periodic copies raise the formation energy by roughly 0.3 eV, against a lone defect's between the same electrodes. With a free spin HSE06 makes a false magnet of this electrode (0.34 μB on its average atom), which its values here include. With a free spin LAK makes a false magnet of this electrode (0.29 μB on its average atom), which its values here include. In HSE06 and LAK the spins of far atoms differ from the clean stack's, which adds noise to that energy.", "HSE06": 0.85, "LAK": 0.73, "r²SCAN": 0.5}, {"member": "1.9 Å from the electrode's outer plane at interface 2", "note": "With a free spin HSE06 makes a false magnet of this electrode (0.34 μB on its average atom), so its values here have no spin. With a free spin LAK makes a false magnet of this electrode (0.29 μB on its average atom), so its values here have no spin.", "HSE06": -2.4, "LAK": -2.49, "r²SCAN": -2.73, "PBEsol": -2.73}], "agreement": {"margin": 0.05, "all methods": {"on_each_member's_sign": {"agree": 4, "disagree": 0}, "on_each_pair's_order": {"agree": 6, "disagree": 0}}, "LAK against HSE06": {"on_each_member's_sign": {"agree": 4, "disagree": 0}, "on_each_pair's_order": {"agree": 6, "disagree": 0}, "mean_difference": -0.05, "mean_absolute_difference_as_percent_of_the_mean_size": 6.1, "mean_absolute_difference_in_changes_between_members_as_percent_of_their_mean_size": 4.8}, "r²SCAN against HSE06": {"on_each_member's_sign": {"agree": 4, "disagree": 0}, "on_each_pair's_order": {"agree": 6, "disagree": 0}, "mean_difference": -0.27, "mean_absolute_difference_as_percent_of_the_mean_size": 16.3, "mean_absolute_difference_in_changes_between_members_as_percent_of_their_mean_size": 6.1}, "PBEsol against HSE06": {"on_each_member's_sign": {"agree": 3, "disagree": 0}, "on_each_pair's_order": {"agree": 3, "disagree": 0}, "mean_difference": -0.24, "mean_absolute_difference_as_percent_of_the_mean_size": 12.5, "mean_absolute_difference_in_changes_between_members_as_percent_of_their_mean_size": 7.3}}}, {"quantity": "the shift of the electron barrier at the nearer interface, in eV", "methods_and_checks": ["Plane-wave PAW DFT, with waves that fade out about a cutoff of 510 eV and end at 561, a shifted 2×2×1 k-mesh and 0.2 eV of Gaussian smearing, extrapolated to none. The meta-GGA r²SCAN relaxed all the atoms, and so did the screened hybrid HSE06 for a defect that was put over 3.5 Å into the oxide. The other values, with the meta-GGA LAK's and the GGA PBEsol's, are single points on r²SCAN's structures. Each functional's last run had a search for lower electronic states, and a free spin unless a note says otherwise. A hybrid gives the oxide the widest gap of these, and is the least suited to the metal. Against 10 measured barriers for electrons, in stacks with stoichiometric interfaces, HSE06 was 1.34 eV off on average (42% of their size), mostly too low. That failed our check, as it did no better between like cases than predicting no change. Against 8 measured barriers for electrons, in stacks with oxidised interfaces, HSE06 was 0.80 eV off on average (25% of their size), mostly too low. That failed our check, as it did no better between like cases than predicting no change. A defect's shift of the barrier had the measured sign in 9 of 9 cases in HSE06, as a median over sites, though 7 of those medians were under 0.1 eV. No formation energy or size of a shift was checked. The cell is neutral, so any charge on the defect comes from the electrodes, whose Fermi level sets it. Every value is for this cell's 9.4 × 10¹³ defects per cm², with no correction to a lone defect. Inside the oxide that density favours smaller charges, lowers a positive defect's levels and raises a negative one's. No value has vibrations or temperature."], "members": [{"member": "2.9 Å inside the electrode from interface 1", "note": "The defect's forces on r²SCAN's structure reach 0.6 eV/Å in HSE06, so a relaxation of its own would lower that energy. With a free spin HSE06 makes a false magnet of this electrode (0.34 μB on its average atom), so its values here have no spin. With a free spin LAK makes a false magnet of this electrode (0.29 μB on its average atom), so its values here have no spin.", "HSE06": 0.03, "LAK": 0.03, "r²SCAN": 0.02, "PBEsol": 0.02}, {"member": "1.9 Å from the electrode's outer plane at interface 1", "note": "With a free spin HSE06 makes a false magnet of this electrode (0.34 μB on its average atom), so its values here have no spin. With a free spin LAK makes a false magnet of this electrode (0.29 μB on its average atom), so its values here have no spin.", "HSE06": 0.25, "LAK": 0.23, "r²SCAN": 0.22, "PBEsol": 0.2}, {"member": "1.9 Å from the electrode's outer plane at interface 2", "note": "With a free spin HSE06 makes a false magnet of this electrode (0.34 μB on its average atom), so its values here have no spin. With a free spin LAK makes a false magnet of this electrode (0.29 μB on its average atom), so its values here have no spin.", "HSE06": 0.23, "LAK": 0.2, "r²SCAN": 0.2, "PBEsol": 0.18}], "agreement": {"margin": 0.02, "all methods": {"on_each_member's_sign": {"agree": 2, "disagree": 0, "too_close_to_tell": 1}, "on_each_pair's_order": {"agree": 2, "disagree": 0, "too_close_to_tell": 1}}, "LAK against HSE06": {"on_each_member's_sign": {"agree": 3, "disagree": 0}, "on_each_pair's_order": {"agree": 2, "disagree": 0, "too_close_to_tell": 1}, "mean_difference": -0.0167, "mean_absolute_difference_as_percent_of_the_mean_size": 9.8, "mean_absolute_difference_in_changes_between_members_as_percent_of_their_mean_size": 13.6}, "r²SCAN against HSE06": {"on_each_member's_sign": {"agree": 2, "disagree": 0, "too_close_to_tell": 1}, "on_each_pair's_order": {"agree": 2, "disagree": 0, "too_close_to_tell": 1}, "mean_difference": -0.0233, "mean_absolute_difference_as_percent_of_the_mean_size": 13.7, "mean_absolute_difference_in_changes_between_members_as_percent_of_their_mean_size": 9.1}, "PBEsol against HSE06": {"on_each_member's_sign": {"agree": 2, "disagree": 0, "too_close_to_tell": 1}, "on_each_pair's_order": {"agree": 2, "disagree": 0, "too_close_to_tell": 1}, "mean_difference": -0.0367, "mean_absolute_difference_as_percent_of_the_mean_size": 21.6, "mean_absolute_difference_in_changes_between_members_as_percent_of_their_mean_size": 18.2}}}]}